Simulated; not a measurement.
{"formula": "LaCu2Sn2", "space_group": "C2/m", "property": "Mössbauer parameters", "of": {"nucleus": "119Sn"}, "method": {"name": "r²SCAN", "program": "dft", "known_error": "In our tests its isomer shifts missed 27 measured ones by 0.12 mm/s on average, and its splittings were typically a quarter off, and too large for tin(II)."}, "notes": ["The parameters are for atoms at rest. Velocities are for the γ ray of 23.87 keV. The splitting has the sign of eQVzz, for the excited level's tabulated quadrupole moment Q of −132 mb (Stone, IAEA, INDC(NDS)-0833, 2021).", "The isomer shift is against CaSnO₃ or SnO₂, from the density at the nucleus by a straight line that is fitted to the measured shifts of 27 sites. How well it ranks similar crystals hasn't been tested.", "Spin–orbit coupling is left out, which can move the gradients at and beside Sn. In our tests it moved some heavy elements' by next to nothing, and Bi's in Bi₂Se₃ by over half."], "values": {"sites": {"Sn": {"isomer_shift_mm_per_s": 1.82, "quadrupole_splitting_mm_per_s": -1.53, "Vzz_1e21_V_per_m2": 17.3, "asymmetry": 0.66, "Vzz_axis": "along a"}}}, "structure": {"cell": {"a": 11.291, "b": 4.356, "c": 4.68, "beta": 110.25}, "sites": [["La", "2a", 0, 0, 0], ["Cu", "4i", 0.2534, 0, 0.8435], ["Sn", "4i", 0.3622, 0, 0.4287]], "relaxed_in": "r²SCAN", "starting_structure": "a calculated one from the Alexandria database"}, "ground_state": {"method": "r²SCAN", "program": "dft", "energy_above_hull_meV_per_atom": 0, "magnetic_order": "none"}, "notes_on_the_results": {"notes": ["By Löwdin's projections, Sn's valence shell holds 1.44 s and 3.13 p electrons, of which the p orbital along the axis of Vzz holds 0.87 electrons, and the two across it 1.13 each on average. These counts move charge from anions to cations, so they compare only between sites with like neighbours, and to about 0.03 electron. In our tests such counts followed large changes of a gradient, but not always those of about 10%. In a few test crystals an s electron was worth about +3.6 mm/s of shift, and a p electron −0.4."]}, "run_times": {"this_property": ["r²SCAN single point with electric field gradients, 2 runs (5 atoms): 16 s (1,890 k-points) and 29 s (3,840 k-points) on 16 vCPUs (AMD EPYC).", "r²SCAN single point (5 atoms, 864 k-points): 32 s on 4 vCPUs (AMD EPYC).", "Together these used 14 vCPU-minutes."]}}